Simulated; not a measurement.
{"material": "amorphous Ge₃₁Sb₁₆Se₅₃", "family": "selector and phase-change alloys", "design": {"base": "Se", "second": "Ge", "second_percent": 31, "third": "Sb", "third_percent": 16, "fourth": null, "fourth_percent": 0}, "nominal_atomic_percent": {"Ge": 31.0, "Sb": 16.0, "Se": 53.0}, "method": "One cell of this glass, which learned potentials quenched from the melt and DFT then relaxed. One cell's values scatter about the glass's. The melts were cooled under a load, which was chosen to bring six trial glasses near their measured densities. So fast a quench leaves more disorder than a real glass has, and the composition may really crystallise or unmix. VASP then calculated the cells in r²SCAN+rVV10 at one k-point, without spin. A cell counts as relaxed if no force is over 0.15 eV/Å. A learned potential proposes how the ions follow a strain or a field, and directions in which it slides are pinned. That can leave one cell's modulus a fifth too high. The moduli are Voigt's averages, an upper bound. Neighbours are counted within 0.4 Å of the sum of their covalent radii but not across four-membered rings, and their means are over the atoms. The mean bond length averages each kind of bond's median. The formation energy is from the elements' crystals and molecules, whose runs had their own cutoff and k-meshes, with no correction. The electrons' responses are plain r²SCAN's. The spectrum is of independent electrons on a finer mesh, with the empty bands raised by HSE06's shift. Tauc's line is fitted where α is 100,000 to 400,000 per cm. The index is at 1550 nm, from that spectrum alone. The index leaves out the defects' absorption, below the Tauc gap or under 0.25 eV in r²SCAN. A nearly gapless cell's index can be a fifth from the others'.", "check_against_measurements": {"summary": "Against measurements on chalcogenide films and glasses, this method's mean error, and its root-mean-square error in a change, were: density 3% low and 4% (32 cases, and 1 with no value); Young's modulus 14% low and 20% (32 cases); index 7% high and 11% (18 cases); dielectric constant κ 4% high and 24% (8 cases, and 2 with no value); Tauc gap 22% low and 29% (27 cases). Over amorphous materials of all sorts, they were 1% high and 2% for 50 bond lengths, and 1% high and 13% for 53 coordination numbers. Between like materials the Tauc gap did no better than predicting no change. There were too few cases to judge dielectric constant κ. No formation energy or thermal conductivity was compared.", "properties": {"density": {"bar": "met", "least_change_taken_as_resolved": "10%"}, "Young's modulus": {"bar": "missed, with an error in a change of 20%, against a bar of 13% and 44% for predicting no change", "least_change_taken_as_resolved": "22%"}, "refractive index": {"bar": "missed, with an error in a change of 11%, against a bar of 3.5% and 22% for predicting no change", "least_change_taken_as_resolved": "13%"}, "mean bond length": {"bar": "missed, with an error in a change of 2.7% among films, against a bar of 2% and 22% for predicting no change", "least_change_taken_as_resolved": "4%"}, "mean coordination number": {"bar": "missed, with an error in a change of 13% (15% among films), against a bar of 10% and 69% for predicting no change", "least_change_taken_as_resolved": "17%"}}, "failed": {"Tauc gap, between like materials": "an error in a change of 29%, against a bar of 9% and 24% for predicting no change"}}, "atoms_in_the_cell": {"Ge": 31, "Sb": 16, "Se": 53}, "density_g_per_cm3": 4.86, "youngs_modulus_gpa": 24.264, "mean_coordination": 2.82, "mean_bond_length_angstrom": 2.519, "formation_energy_ev_per_atom": -0.139, "bulk_modulus_gpa": 22.319, "shear_modulus_gpa": 9.199, "failures": [], "structure_from_the_learned_potential": {"cubic_cell_side_angstrom": 14.165, "positions_angstrom": {"Ge": [[13.343, 5.832, 2.47], [4.12, 7.375, 13.253], [10.159, 5.686, 12.216], [4.138, 10.974, 13.057], [4.552, 6.758, 4.99], [7.044, 9.381, 11.82], [5.7, 12.207, 10.014], [7.906, 7.616, 0.498], [1.689, 6.012, 7.814], [2.743, 6.981, 3.276], [9.22, 1.35, 5.064], [11.087, 13.925, 4.316], [10.222, 7.621, 4.706], [9.226, 0.908, 1.575], [9.764, 9.084, 13.537], [4.457, 1.109, 2.543], [11.155, 6.597, 1.453], [12.884, 0.38, 7.626], [9.03, 6.652, 7.886], [2.522, 5.148, 1.585], [6.279, 4.816, 8.176], [6.381, 8.245, 2.423], [10.78, 11.492, 6.852], [1.247, 2.994, 1.772], [12.118, 12.125, 13.106], [1.822, 8.167, 10.583], [12.14, 5.829, 6.606], [11.098, 3.661, 9.832], [14.078, 11.636, 5.261], [9.57, 2.49, 7.288], [6.136, 13.568, 3.432]], "Sb": [[12.305, 2.271, 13.864], [1.269, 4.944, 11.073], [7.057, 3.025, 11.466], [12.296, 3.057, 7.51], [0.708, 13.142, 8.914], [0.209, 7.823, 4.284], [2.094, 9.162, 6.774], [7.959, 8.631, 5.802], [6.774, 0.257, 12.515], [0.892, 11.23, 11.995], [5.234, 2.386, 5.956], [9.186, 1.808, 9.953], [7.626, 10.366, 3.446], [11.986, 0.324, 11.768], [3.196, 0.554, 8.678], [2.478, 13.98, 0.054]], "Se": [[6.557, 10.756, 13.658], [10.507, 11.651, 4.508], [4.034, 8.498, 1.874], [9.028, 10.198, 7.716], [2.253, 10.059, 9.263], [2.144, 11.734, 6.072], [0.575, 6.078, 0.512], [9.317, 9.364, 11.212], [5.323, 3.096, 9.469], [13.883, 10.585, 3.257], [6.663, 6.35, 3.892], [7.832, 13.102, 10.428], [5.372, 11.463, 4.158], [1.38, 3.724, 8.824], [1.224, 8.718, 12.77], [0.007, 11.892, 0.209], [1.995, 0.733, 2.649], [11.647, 7.532, 13.349], [7.244, 0.047, 5.483], [4.308, 4.988, 6.673], [12.61, 10.772, 11.185], [8.155, 4.471, 6.652], [9.248, 1.595, 13.48], [4.785, 12.771, 7.92], [6.731, 7.055, 12.607], [14.129, 6.909, 9.727], [2.942, 1.221, 6.148], [9.01, 5.552, 1.096], [10.746, 5.295, 4.563], [10.754, 6.06, 9.722], [4.65, 8.744, 6.342], [0.374, 5.456, 5.764], [10.36, 11.185, 0.313], [8.901, 2.686, 3.101], [11.428, 14.152, 1.955], [0.378, 0.266, 11.207], [6.941, 6.77, 9.219], [13.401, 14.121, 5.195], [3.646, 11.967, 1.111], [12.02, 8.282, 6.085], [4.127, 5.012, 14.033], [4.264, 13.265, 11.638], [4.579, 1.556, 0.238], [7.663, 13.264, 1.651], [13.402, 3.435, 2.977], [13.074, 10.963, 7.339], [12.302, 4.161, 11.912], [10.67, 13.614, 7.938], [4.944, 3.193, 3.512], [0.79, 2.403, 13.674], [10.665, 8.642, 2.581], [5.643, 9.816, 9.98], [3.52, 6.491, 10.669]]}}, "structure_relaxed_by_dft": {"cubic_cell_side_angstrom": 14.203, "positions_angstrom": {"Ge": [[13.271, 5.653, 2.786], [4.079, 7.362, 13.42], [10.126, 5.657, 12.104], [4.116, 11.01, 13.097], [4.758, 6.724, 4.856], [6.978, 9.423, 11.823], [5.711, 12.31, 10.109], [8.022, 7.566, 0.364], [1.884, 5.923, 7.852], [2.913, 7.028, 3.222], [9.015, 1.063, 5.026], [11.388, 0.201, 4.265], [10.514, 7.614, 4.699], [9.067, 1.079, 1.6], [9.845, 9.026, 13.48], [4.346, 0.99, 2.436], [11.193, 6.322, 1.334], [12.994, 0.449, 7.611], [9.034, 6.689, 7.818], [2.475, 5.108, 1.65], [6.223, 4.917, 8.137], [6.676, 8.18, 2.355], [10.996, 11.669, 6.638], [1.195, 2.918, 1.921], [12.114, 12.213, 13.2], [1.714, 8.179, 10.797], [12.653, 5.924, 6.672], [11.149, 3.619, 9.747], [0.234, 11.81, 5.542], [9.383, 2.39, 7.216], [5.947, 13.472, 3.286]], "Sb": [[12.167, 2.312, 14.069], [1.25, 4.887, 11.079], [6.982, 3.124, 11.461], [12.125, 3.005, 7.282], [0.586, 13.357, 9.148], [0.533, 8.297, 4.257], [2.199, 8.996, 6.669], [8.254, 8.728, 5.725], [6.686, 0.356, 12.613], [0.98, 11.129, 12.137], [5.292, 2.268, 5.991], [9.124, 1.87, 9.922], [7.85, 10.385, 3.342], [11.864, 0.368, 11.912], [3.133, 0.688, 8.871], [2.086, 13.863, 0.069]], "Se": [[6.563, 10.819, 13.663], [10.867, 11.976, 4.323], [4.331, 8.445, 1.79], [9.213, 10.387, 7.51], [1.934, 10.189, 9.685], [2.441, 11.55, 6.303], [0.453, 5.945, 0.693], [9.254, 9.313, 11.186], [5.258, 3.192, 9.44], [0.059, 10.798, 3.455], [6.895, 6.28, 3.824], [7.856, 13.158, 10.58], [5.468, 11.259, 3.991], [1.324, 3.627, 8.844], [1.116, 8.687, 13.048], [14.011, 12.073, 0.445], [1.916, 0.577, 2.646], [11.67, 7.446, 13.28], [6.759, 0.014, 5.432], [4.325, 5.041, 6.577], [12.714, 10.92, 11.28], [8.144, 4.556, 6.675], [9.049, 1.875, 13.555], [4.81, 13.019, 8.075], [6.606, 7.111, 12.62], [14.151, 6.86, 9.84], [2.939, 1.277, 6.327], [8.968, 5.425, 0.855], [10.873, 5.258, 4.892], [10.784, 6.018, 9.581], [4.783, 8.745, 6.093], [0.718, 5.557, 5.636], [10.352, 11.137, 0.285], [8.718, 2.732, 3.241], [11.22, 0.021, 1.726], [0.194, 0.603, 11.297], [6.963, 6.837, 9.191], [13.972, 14.171, 5.406], [3.479, 11.914, 1.095], [12.33, 8.397, 5.997], [4.044, 4.965, 14.079], [4.272, 13.303, 11.747], [4.368, 1.519, 0.171], [7.649, 13.355, 1.633], [13.36, 3.154, 3.087], [13.195, 11.08, 7.449], [12.218, 4.141, 11.933], [10.762, 13.707, 7.854], [4.801, 3.014, 3.551], [0.61, 2.355, 13.865], [10.744, 8.442, 2.466], [5.622, 9.919, 9.957], [3.439, 6.506, 10.706]]}}, "run_times": ["melt and quench on a learned NEP in LAMMPS, and an anneal on PET-MAD-S 1.6, 6 runs (100 atoms): 1,256 to 1,270 s each on 4 vCPUs (AMD EPYC).", "r²SCAN+rVV10 relaxation in VASP, 6 runs (100 atoms): 648 to 2,059 s each on 16 vCPUs (AMD EPYC).", "r²SCAN response to a field in VASP, 4 runs (100 atoms): 1,134 to 1,594 s each on 16 vCPUs (AMD EPYC, Intel Xeon).", "r²SCAN+rVV10 force constants in VASP, 4 runs (100 atoms): 498 to 809 s each on 16 vCPUs (AMD EPYC).", "r²SCAN+rVV10 elastic constants in VASP, 6 runs (100 atoms): 617 to 1,114 s each on 16 vCPUs (AMD EPYC).", "HSE06 levels in VASP, 4 runs (100 atoms): 169 to 269 s each on 16 vCPUs (AMD EPYC, Intel Xeon).", "r²SCAN optical spectrum in VASP, 4 runs (100 atoms): 338 to 662 s each on 16 vCPUs (AMD EPYC, Intel Xeon)."]}